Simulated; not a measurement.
{"formula": "CH6N6O5", "space_group": "P-1", "property": "refractive index and optical absorption", "method": {"name": "r²SCAN+rVV10 by independent particles, moved to HSE06's gap, without excitons, local fields, phonons or spin–orbit coupling", "program": "dft", "known_error": "In our tests on three crystals of molecules or rare-gas atoms the refractive index was 6 to 9% too high, partly because their relaxed cells are denser than the measured ones."}, "notes": ["Local fields, which are strong in a molecule or a molecular ion, would lower the index most along its bonds, and can halve the birefringence, though they hardly changed a carbonate's.", "The nitrate ion also absorbs light near 4.1 eV, by an excitation within the ion, which a band gap leaves out (in water at 303 nm: Holliman et al., 2017, Sci. Rep. 7, 11105).", "The onsets rest on HSE06's gap, which is too narrow in such crystals, and leave out excitons, which lower a real edge and so take back much of that error, or reverse it. In our two tests, that gap lay 0.3 and 0.4 eV above the measured edge of absorption.", "Coordinates of k are in the reciprocal axes of the conventional cell.", "The remaining notes are on the crystal's structure and ground state.", "In a crystal of molecules, the gap in r²SCAN+rVV10 was typically 35 to 45% narrower than by G₀W₀ in our tests."], "caution": "The crystal's structure or ground state is in some doubt; see the notes after the results.", "values": {"refractive_index_at_long_wavelengths": 1.73, "electronic_permittivity": 2.98, "refractive_index_at_589_nm": 1.76, "refractive_index_at_589_nm_by_polarisation": {"at 40° from b": 1.57, "at 6° from c": 1.76, "at 29° from a": 1.93}, "birefringence_at_long_wavelengths": 0.331, "birefringence_at_589_nm": 0.367, "abbe_number": 29, "onset_of_direct_absorption_at_1_per_μm_eV": 4.81, "onset_above_band_gap_eV": 0.02, "onset_of_direct_absorption_at_10_per_μm_eV": 5.1, "direct_absorption_at_589_nm_per_μm": 0, "efficiency_of_an_ideal_solar_cell_0.5_μm_thick_by_direct_absorption_percent": 0.0}, "structure": {"cell": {"a": 7.109, "b": 6.997, "c": 7.79, "alpha": 63.9, "beta": 64.99, "gamma": 66.63}, "sites": [["C", "2i", 0.1077, 0.239, 0.0578], ["H", "2i", 0.0181, 0.3016, 0.8225], ["H", "2i", 0.0838, 0.2441, 0.393], ["H", "2i", 0.293, 0.0212, 0.3733], ["H", "2i", 0.2731, 0.3345, 0.7649], ["H", "2i", 0.3368, 0.2663, 0.3172], ["H", "2i", 0.3665, 0.3459, 0.0065], ["O", "2i", 0.1556, 0.6086, 0.4235], ["O", "2i", 0.224, 0.8094, 0.983], ["O", "2i", 0.318, 0.9854, 0.6654], ["O", "2i", 0.4238, 0.7363, 0.3509], ["O", "2i", 0.47, 0.4834, 0.2377], ["N", "2i", 0.0423, 0.8514, 0.783], ["N", "2i", 0.1254, 0.3193, 0.8642], ["N", "2i", 0.1978, 0.8813, 0.8153], ["N", "2i", 0.2413, 0.1903, 0.3113], ["N", "2i", 0.2637, 0.2491, 0.1072], ["N", "2i", 0.3475, 0.6112, 0.3385]], "relaxed_in": "r²SCAN+rVV10", "starting_structure": "a measured one from the Crystallography Open Database"}, "ground_state": {"method": "r²SCAN+rVV10", "program": "dft", "energy_above_hull_meV_per_atom": 491, "magnetic_order": "none"}, "notes_on_the_results": {"notes": ["Every transition is moved up by 1.29 eV, which makes the least direct gap 4.81 eV, as in HSE06. That is also its band gap, to within 0.02 eV.", "The transition across r²SCAN+rVV10's least direct gap, at a point near k = (0.12, 0.41, 0.42), is weak: its Kane energy 2|p|²/m is 0.10 eV, as a mean over polarisations. The first transition at that point whose mean Kane energy is 1 eV or more lies 2.19 eV higher.", "Some polarisation reaches 1 per μm at 4.81 eV, and at 5.10 eV all of them do, a spread of 0.29 eV. The first polarisation lies at 29° from c and the last at 33° from b, 80° apart.", "Up to 12 eV, the mean ε₂, smoothed by 0.1 eV, has peaks of 3.8 at 5.4 eV, 3.9 at 7.0 eV and 1.3 at 8.5 eV.", "The remaining notes are on the crystal's structure and ground state.", "Its volume ends 7% smaller than in the measured structure from which it began. The calculation leaves out thermal and zero-point expansion.", "Learned potentials relaxed some other structures of this formula and put them higher, and DFT didn't calculate them, so one may still be lower."]}, "run_times": {"this_property": ["HSE06 single point with band energies (36 atoms, 3×3×3 k-mesh, bands at 10 k-points): 19 s on 16 vCPUs (AMD EPYC).", "r²SCAN+rVV10 single point with independent-particle optics (36 atoms, 4×4×4 k-mesh, 150 bands, k·p interpolation between the k-points): 27 s on 16 vCPUs (AMD EPYC).", "r²SCAN+rVV10 single point with independent-particle optics (36 atoms, 4×4×4 k-mesh, 1 k-point for the optics, 52 empty bands): 19 s on 16 vCPUs (AMD EPYC).", "Together these used 17 vCPU-minutes."]}}